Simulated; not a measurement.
{"formula": "La4AgAl", "space_group": "P2_1/m", "property": "optical response and colour of a metal", "method": {"name": "r²SCAN", "program": "dft", "known_error": "In our tests on 21 metals, its reflectance near 633 nm missed the measured one by 4 percentage points in the median, but by 19 to 28 in copper, TiN and AuAl₂, and in an earlier test by 38 in VN."}, "notes": ["The spectrum is that of independent particles, without local fields or spin–orbit coupling. The free electrons' damping isn't calculated, but taken as 0.1 eV. The transitions between bands are smeared by 0.1 eV, and their lifetimes, which would smooth peaks and dips, are left out.", "A reflectance is a flat surface's at normal incidence, and the colour is that of its mirror reflection in daylight. They and ε are means over polarisations. The film is free-standing and has that mean ε, and the sunlight is AM1.5G. The sphere is far smaller than the wavelength, and a value for a range is a mean over photon energy.", "r²SCAN misplaces the f levels of La, so the transitions from or to them are unreliable.", "The lowest plasmon is taken as the first energy at which ε₁ rises through zero with an ε₂ under 2, or under 5 if that zero is sharp. The strongest peak of energy loss can lie far higher. Over 8 eV ε₁ often grazes zero, so the plasmon can be many eV wide, and another zero could have counted. Its energy hasn't been tested against measurement."], "structure": {"cell": {"a": 5.477, "b": 7.275, "c": 9.294, "beta": 96}, "sites": [["La", "2e", 0.1978, 0.25, 0.0661], ["La", "2e", 0.7787, 0.25, 0.6112], ["La", "4f", 0.3007, 0.518, 0.714], ["Ag", "2e", 0.6821, 0.25, 0.9373], ["Al", "2e", 0.2362, 0.25, 0.4147]], "relaxed_in": "r²SCAN", "starting_structure": "a guess, made by putting other elements into a known structure and scaling its cell"}, "values": {"unscreened_plasma_energy_of_free_electrons_eV": 2.38, "least_unscreened_plasma_energy_over_polarisations_eV": 2.18, "polarisation_of_plasmon_and_onset": "in the direction in which the crystal conducts best", "lowest_plasmon_eV": 11.18, "interband_onset_eV": null, "reflectance_percent": {"450 nm": 58, "550 nm": 64, "633 nm": 66, "650 nm": 65}, "permittivity_at_633_nm": {"ε1": -10, "ε2": 23}, "interband_ε2": {"0.5 eV": 77, "0.75 eV": 54, "1 eV": 44, "1.25 eV": 37, "1.5 eV": 30, "2 eV": 22, "3 eV": 9.6, "5 eV": 4.1}, "plasmonic_quality_−ε1/ε2_at_633_nm": 0.45, "colour_CIELAB": {"L*": 84, "a*": -1, "b*": 6, "C*": 6}, "sunlight_absorbed_by_an_opaque_piece_percent": 36, "daylight_through_a_10_nm_film_percent": 24, "width_of_hyperbolic_range_eV": 0.0, "absorption_of_a_small_sphere_in_water_um2_per_um3": {"400 to 700 nm": 19, "700 to 1350 nm": 4.3}, "mean_interband_ε2_from_800_to_2500_nm": 46}, "ground_state": {"method": "r²SCAN", "program": "dft", "energy_above_hull_meV_per_atom": 35, "magnetic_order": "none"}, "notes_on_the_results": {"notes": ["The free electrons' plasma energy is 2.38 eV (2.5 perpendicular to the bc plane, 2.4 along b and 2.2 along c). The plasmon is given for light polarised in the direction in which the crystal conducts best. That polarisation's ε₁ first rises through zero at 0.79 eV, but with an ε₂ of 46 that is too damped to count as a plasmon. The lowest zero that is sharp, or has little loss, is the plasmon at 11.18 eV.", "For light polarised in the direction in which the crystal conducts best, the ε₂ of the transitions between bands is already over 1 at 0.3 eV, the lowest energy that is looked at, so no onset is given. A clear window, in which it stays under 1 just above the plasmon, is looked for only where the plasmon lies under 5 eV.", "The absorption of a small sphere of it in water has no strong, clear peak between 0.5 and 5 eV, but rises to 112 μm² per μm³ by 5 eV. The sphere's plasmon needs ε₁ near −3.5 and a small ε₂.", "From 0.68 eV to 1.44 eV, ε₁ is negative for one polarisation and positive for another. But to count as hyperbolic it has to be larger in size than ε₂ in both, and no such range is 0.05 eV wide. Within that stretch it comes nearest at 0.97 eV, where ε is −8.9 + 50i at 23° from c and 7.6 + 44i at 17° from a."]}, "run_times": {"this_property": ["r²SCAN single point with independent-particle optics (12 atoms, 180 k-points, 263 bands, k·p interpolation between the k-points): 64 s on 16 vCPUs (AMD EPYC)."]}}